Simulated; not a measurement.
{"formula": "Fe3Al2Si4", "space_group": "Cmcm", "property": "the formation energy and the cohesive energy", "method": {"name": "the RPA on formation and cohesion, starting from the crystal as relaxed in r²SCAN", "program": "VASP 6.6.1", "as_run": ["VASP calculated the energy by the RPA, with exact exchange, on r²SCAN's orbitals, for the structure that r²SCAN relaxed, and moved no atom."], "by_quantity": ["formation energy, cohesive energy: RPA"], "in_general": "Exact exchange plus correlation in the random-phase approximation (RPA), on r²SCAN's orbitals, for the relaxed crystal, its elements and most free atoms, without vibrations. It takes metals and magnets. In our tests it missed 41 measured formation enthalpies by 0.05 eV per atom on average, and r²SCAN by 0.07. Twelve light insulators' cohesive energies were 0.1 to 0.4 eV per atom below the measurements in Goldzak et al. (2022). VASP gives the exchange and correlation energies. In a second check, our DFT code repeats them for the crystal and most elements, but no free atom. Our own scripts combine and extrapolate runs with several cutoffs, k-meshes, boxes and frozen cores.", "caveats": ["The error is judged from the changes with the k-mesh and from tests against a second program. The cohesive energy's error also has an allowance for the free atoms, which is largest, and partly a guess, for an open d shell. Both errors leave out the RPA's own error.", "The RPA's orbitals, r²SCAN's and not PBEsol's, were chosen here partly because they matched measured energies and volumes slightly better, in tests that may have included this crystal."]}, "notes": ["VASP calculated the energy by the RPA, with exact exchange, on r²SCAN's orbitals, for the structure that r²SCAN relaxed, and moved no atom.", "The error is judged from the changes with the k-mesh and from tests against a second program. The cohesive energy's error also has an allowance for the free atoms, which is largest, and partly a guess, for an open d shell. Both errors leave out the RPA's own error. Between two forms of one formula the elements cancel, which usually leaves an error of 0.01 to 0.025 eV per atom. The calculations went as far as 72 k-points for Fe₃Al₂Si₄, with reduced cutoffs on the finest mesh."], "values": {"formation_energy_by_the_RPA_in_eV_per_atom": -0.32, "cohesive_energy_by_the_RPA_in_eV_per_atom": 4.42}, "structure": {"cell": {"a": 3.626, "b": 12.121, "c": 9.977}, "sites": [["Fe", "4c", 0, 0.1471, 0.25], ["Fe", "8f", 0, 0.35, 0.1258], ["Al", "8f", 0, 0.4425, 0.6097], ["Si", "4c", 0, 0.7585, 0.25], ["Si", "4c", 0, 0.9539, 0.25], ["Si", "8f", 0, 0.1809, 0.0134]], "relaxed_in": "r²SCAN", "starting_structure": "a measured one from the Crystallography Open Database"}, "notes_on_the_results": {"notes": ["Formation energy by the RPA: −0.32 ± 0.04 eV per atom, from ferromagnetic bcc Fe (space group Im-3m), fcc Al (space group Fm-3m) and Si (space group Fd-3m), whose energies were found beforehand. r²SCAN makes the moments of metallic Fe too large, so the magnetic part of its energy is the RPA's on PBEsol's orbitals, which in VASP raises the metal's energy by 0.03 eV for each Fe atom. Solid Fe, Al and Si are as r²SCAN+rVV10 relaxed them.", "r²SCAN itself gives a formation energy of −0.251 eV per atom.", "Cohesive energy by the RPA: 4.42 ± 0.21 eV per atom, from free atoms, without zero-point motion. For comparison, it gives 4.2 ± 0.6 for ferromagnetic bcc Fe, 3.22 for fcc Al and 4.46 for Si, in eV per atom.", "r²SCAN itself gives a cohesive energy of 4.68 eV per atom. On the same structure as the RPA, exact exchange alone gives −1.3 eV per atom, so that without correlation the crystal wouldn't be bound.", "The exact exchange has a correction for the frozen outer core of Al and Si, from separate runs with and without those shells in the valence."], "on_the_method": {"uncertainty_of_the_calculation": {"formation energy": "0.04 eV per atom", "cohesive energy": "0.21 eV per atom"}}}, "run_times": {"this_calculation": ["Choice of k-meshes: 1 s on 4 vCPUs (AMD EPYC).", "VASP, r²SCAN ground state (18 atoms, 1,296 k-points): 31 min on 16 vCPUs (AMD EPYC).", "VASP, RPA@r²SCAN total energy with its ground state (18 atoms, 6 k-points, 460 eV cutoff, all bands, 307 eV response cutoff): 2.6 h on 32 vCPUs (AMD EPYC).", "VASP, EXX@r²SCAN energy with its ground state, 2 runs (18 atoms, 6 k-points): 1.9 to 16 min each on 16 vCPUs (AMD EPYC).", "VASP, RPA@r²SCAN total energy at reduced cutoffs with its ground state (18 atoms, 6 k-points, 380 eV cutoff, bands to 220 eV, 150 eV response cutoff): 20 min on 16 vCPUs (Intel Xeon).", "VASP, RPA@r²SCAN total energy at reduced cutoffs with its ground state, 2 runs (18 atoms, 380 eV cutoff, bands to 220 eV, 150 eV response cutoff): 79 min (32 k-points) and 9.3 h (72 k-points) on 32 vCPUs (AMD EPYC).", "Together these used 439 vCPU-hours."]}}